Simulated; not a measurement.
{"formula": "CsTeF5", "space_group": "Pnma", "property": "refractive index and optical absorption", "method": {"name": "r²SCAN by independent particles, moved to HSE06's gap, without excitons, local fields, phonons or spin–orbit coupling", "program": "dft", "known_error": "In our tests on 54 crystals with direct gaps over 1.2 eV, it missed the refractive index measured below the gap by 3% on average, while Abbe numbers were about a quarter too high, and absorption near the edge was often only half the measured."}, "notes": ["If p, d or f levels of Te form a band edge, spin–orbit coupling mixes them, which can brighten a weak or forbidden transition, though not one that parity forbids, and can shrink the spread between polarisations.", "The onsets rest on HSE06's gap, which is too narrow in such halides, and leave out excitons, which lower a real edge and so take back part of that error. In our tests on five, that gap lay from 1.5 eV under the measured edge of absorption to 0.3 above it.", "The remaining notes are on the crystal's structure and ground state.", "The gap of a halide in r²SCAN is typically 25 to 35% too narrow, by our tests."], "caution": "Some of these results are doubtful; see the notes after them.", "values": {"refractive_index_at_long_wavelengths": 1.53, "electronic_permittivity": 2.35, "refractive_index_at_589_nm": 1.55, "refractive_index_at_589_nm_by_polarisation": {"along a": 1.5, "along b": 1.58, "along c": 1.57}, "birefringence_at_long_wavelengths": 0.072, "birefringence_at_589_nm": 0.076, "abbe_number": 51, "onset_of_direct_absorption_at_1_per_μm_eV": 6.61, "onset_above_band_gap_eV": 0.22, "onset_of_direct_absorption_at_10_per_μm_eV": 7.01, "direct_absorption_at_589_nm_per_μm": 0, "efficiency_of_an_ideal_solar_cell_0.5_μm_thick_by_direct_absorption_percent": 0.0}, "structure": {"cell": {"a": 10.187, "b": 6.659, "c": 8.269}, "sites": [["Cs", "4c", 0.1693, 0.25, 0.1344], ["Te", "4c", 0.069, 0.25, 0.6381], ["F", "4c", 0.2496, 0.25, 0.6937], ["F", "8d", 0.0702, 0.0382, 0.8071], ["F", "8d", 0.136, 0.0468, 0.4809]], "relaxed_in": "r²SCAN", "starting_structure": "a calculated one from the Materials Project"}, "ground_state": {"method": "r²SCAN", "program": "dft", "energy_above_hull_meV_per_atom": 0, "magnetic_order": "none"}, "notes_on_the_results": {"notes": ["Every transition is moved up by 0.91 eV, which makes the least direct gap 6.39 eV, as in HSE06. That is also its band gap.", "The transition across r²SCAN's least direct gap, at Γ, is forbidden or nearly so: its Kane energy 2|p|²/m is under 0.01 eV. The first transition at that point whose mean Kane energy is 1 eV or more lies 0.22 eV higher.", "Some polarisation reaches 1 per μm at 6.58 eV, and at 6.91 eV all of them do, a spread of 0.33 eV. By axis, it is first reached at 6.58 eV along a, 6.91 eV along b and 6.71 eV along c.", "Up to 13 eV, the mean ε₂, smoothed, has peaks of 4.1 at 7.5 eV, 1.6 at 9.3 eV, 2.4 at 10.4 eV and 1.6 at 11.2 eV.", "Spin–orbit coupling, which is left out, narrows the least direct gap by 0.07 eV, and may move the onsets by as much."]}, "run_times": {"this_property": ["HSE06 single point with band energies (28 atoms, 12 k-points, bands at 6 k-points): 41 s on 16 vCPUs (AMD EPYC).", "r²SCAN single point with independent-particle optics, 2 runs (28 atoms, 36 k-points): 48 s (1 k-point for the optics, 64 empty bands) and 21 min (108 empty bands) on 4 vCPUs (AMD EPYC).", "Together these used 99 vCPU-minutes."]}}